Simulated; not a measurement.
{"formula": "C17H16O4", "space_group": "P1", "property": "band gap", "method": {"name": "HSE06, without phonons or spin–orbit coupling, but for the values that name the coupling", "program": "dft", "known_error": ""}, "notes": ["HSE06's band edges were sought on its k-mesh, at points where the ground state's bands lie at or near their edges, and where its own levels pointed to a narrower gap. So a place that symmetry doesn't fix is usually taken from those bands, and is only rough.", "Coordinates of k are in the reciprocal axes of the conventional cell."], "values": {"band_gap_eV": 3.98, "gap_type": "indirect", "valence_top_at": "zone-boundary point k = (0.5, 0, 0)", "conduction_bottom_at": "zone-boundary point k = (0, 0, 0.5)", "least_direct_gap_eV": 4.12, "least_direct_gap_at": "near k = (−0.52, 0.29, 0.13)", "band_gap_with_spin_orbit_eV": 3.98}, "structure": {"cell": {"a": 4.574, "b": 8.067, "c": 9.06, "alpha": 92.71, "beta": 94.5, "gamma": 104.85}, "sites": [["C", "1a", 0, 0, 0], ["C", "1a", -0.0127, 0.3733, 0.5214], ["C", "1a", 0.0762, 0.378, 0.221], ["C", "1a", 0.1124, 0.2523, 0.4539], ["C", "1a", 0.1553, 0.2516, 0.3035], ["C", "1a", 0.268, 0.1108, 0.2319], ["C", "1a", 0.2891, 0.1264, 0.0635], ["C", "1a", 0.3241, 0.3084, 0.0185], ["C", "1a", 0.4668, 0.7444, 0.9421], ["C", "1a", 0.5608, 0.8909, 0.5709], ["C", "1a", 0.5926, 0.8403, 0.8272], ["C", "1a", 0.6046, 0.7756, 0.0867], ["C", "1a", 0.7974, 0.4747, 0.7344], ["C", "1a", 0.8618, 0.9713, 0.8559], ["C", "1a", 0.8749, 0.9033, 0.1127], ["C", "1a", 0.9116, 0.5, 0.438], ["C", "1a", 0.9609, 0.5026, 0.289], ["H", "1a", 0.1718, 0.1548, 0.5198], ["H", "1a", 0.296, 0.3103, 0.8981], ["H", "1a", 0.2554, 0.6462, 0.9184], ["H", "1a", 0.4051, 0.8395, 0.4725], ["H", "1a", 0.4857, 0.0856, 0.0293], ["H", "1a", 0.4801, 0.1011, 0.2907], ["H", "1a", 0.5483, 0.3899, 0.06], ["H", "1a", 0.4994, 0.7036, 0.1753], ["H", "1a", 0.5817, 0.0286, 0.5907], ["H", "1a", 0.564, 0.4512, 0.6837], ["H", "1a", 0.786, 0.8734, 0.5539], ["H", "1a", 0.7983, 0.4489, 0.851], ["H", "1a", 0.8149, 0.5959, 0.4873], ["H", "1a", 0.9192, 0.6083, 0.7239], ["H", "1a", 0.96, 0.0499, 0.7695], ["H", "1a", 0.9094, 0.6016, 0.223], ["O", "1a", 0.0446, 0.9463, 0.2468], ["O", "1a", 0.098, 0.3839, 0.0716], ["O", "1a", 0.4354, 0.7976, 0.6902], ["O", "1a", 0.9486, 0.3597, 0.6682]], "relaxed_in": "r²SCAN+rVV10", "starting_structure": "a measured one from the Crystallography Open Database"}, "ground_state": {"method": "r²SCAN+rVV10", "program": "dft", "energy_above_hull_meV_per_atom": 229, "band_gap_eV": 3.14, "magnetic_order": "none"}, "notes_on_the_results": {"notes": ["Spin–orbit coupling doesn't change the gap in r²SCAN on this structure, and so is taken not to change HSE06's.", "The remaining notes are on the crystal's structure and ground state.", "Its volume ends 7% smaller than in the measured structure from which it began. The calculation leaves out thermal and zero-point expansion."]}, "run_times": {"this_property": ["HSE06 single point with band energies (37 atoms, 16 k-points, bands at 7 k-points): 25 s on 16 vCPUs (AMD EPYC).", "r²SCAN single point, 2 runs (37 atoms): 9 s (30 k-points) and 14 s (128 k-points) on 16 vCPUs (AMD EPYC).", "r²SCAN single point with band energies, 3 runs (37 atoms, 30 k-points): from 9 s (bands at 30 k-points) to 22 s (bands at 136 k-points) on 16 vCPUs (AMD EPYC), summing to 44 s.", "r²SCAN+SOC single point with band energies (37 atoms, 30 k-points, with a search for the band edges over many further k-points): 53 s on 16 vCPUs (AMD EPYC).", "Together these used 39 vCPU-minutes.", "Of these, the runs added for a study of the band edges with spin–orbit coupling (methods run: r²SCAN, r²SCAN+SOC) used 32 vCPU-minutes.", "A calculation may also rest on runs that weren't added for it."]}}